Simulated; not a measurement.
{"formula": "ScHf3Ti2", "space_group": "P-62m", "property": "plasma frequency and Fermi velocity", "method": {"name": "r²SCAN", "program": "The DFT code and BoltzTraP2 26.3.1", "known_error": "In our tests on 28 metals, its plasma frequencies missed the measured ones by 13% in the median and were mostly too high, most of all in the magnets Fe and FeSn, at 1.7 and 2.6 times the measured."}, "notes": ["BoltzTraP2 interpolated the bands from 208 irreducible k-points. The sums over the Fermi surface are at 300 K, without spin–orbit coupling. The plasma frequency is Drude's, unscreened. All electrons are taken to have one mean free path λ, which isn't calculated. Correlations that make electrons heavier are left out.", "These are the figures of the magnetic order that is given, and can change much with that order."], "caution": "The crystal's structure or ground state is in some doubt; see the notes after the results.", "structure": {"cell": {"a": 5.455, "c": 4.914}, "sites": [["Sc", "1a", 0, 0, 0], ["Hf", "3g", 0.348, 0, 0.5], ["Ti", "2c", "1/3", "2/3", 0]], "relaxed_in": "r²SCAN", "starting_structure": "a calculated one from the Open Quantum Materials Database"}, "values": {"plasma_frequency_eV": 2.55, "rms_fermi_velocity_1e5_m_per_s": 2.98, "resistivity_times_mean_free_path_1e-16_ohm_m2": 24.2, "lowest_plasma_frequency_eV": 2.19, "highest_plasma_frequency_eV": 2.72, "resistivity_times_mean_free_path_along_best_axis_1e-16_ohm_m2": 22.5, "resistivity_times_mean_free_path_along_worst_axis_1e-16_ohm_m2": 28.4}, "ground_state": {"method": "r²SCAN", "program": "dft", "energy_above_hull_meV_per_atom": 49, "magnetic_order": "antiferromagnetic"}, "notes_on_the_results": {"notes": ["The plasma frequency is 2.72 eV in the ab plane and 2.19 along c, with a root mean square of 2.55. On their own k-mesh, these sums have 0.60 states per eV and atom at the Fermi level.", "The resistivity times λ is 22.5 × 10⁻¹⁶ Ω m² in the ab plane and 28.4 along c, with a harmonic mean of 24.2.", "The remaining notes are on the crystal's structure and ground state.", "DFT often gives a metal weak moments that the real one lacks, so this one's may not be real."]}, "run_times": {"this_property": ["r²SCAN single point with band energies, 3 runs (6 atoms, 810 k-points, spin-polarised): from 21 s (bands at 90 k-points) to 37 s (bands at 320 k-points) on 16 vCPUs (AMD EPYC), summing to 88 s.", "BoltzTraP2, band interpolation and Boltzmann transport, 2 runs (6 atoms, 14 bands): 5 s (90 irreducible k-points) and 6 s (208 irreducible k-points) on 4 vCPUs (AMD EPYC).", "Together these used 24 vCPU-minutes."]}}